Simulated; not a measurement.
{"what": "The passage of one O atom through graphene with a single C vacancy whose 3 rim atoms are replaced by N.", "series": ["Non-metal atoms through graphene with a single C vacancy whose 3 rim atoms are replaced by N (the atom changes)", "O atoms through openings in graphene (the opening changes)"], "method": "Plane-wave PAW DFT in VASP 6.6.1, with Gaussian smearing of 0.05 eV, and a correction of the energy for the cell's dipole. Structures, and every value that names no other method, are from r²SCAN+rVV10 on a shifted 2×2 k-mesh, at its own lattice constant. Structures, paths and vibrations are on quicker settings (450 eV, coarser grids and softer datasets), and the values under energies are single points at 500 eV. At each minimum and top the next lower total moment was tried too. So was the next higher, if the free guest and the empty sheet have that much, if moments were opposed, or if the gap for turning a spin was under 1.2 eV. Where a low-lying state had two or more unpaired electrons on separate atoms, one start with those opposed was tried as well. The values of HSE06+D3(BJ), rev-vdW-DF2, RPBE+D3(0) are single points at those structures, from r²SCAN+rVV10's lowest spin state and any of another total within 0.4 eV, and not their own minima or saddles. D3 is added by the library dftd3, with no three-body term. Each value under energies includes the change that r²SCAN+rVV10 gave on a shifted 4×4 k-mesh. The periodic cell is neutral, with one guest, and the sheet free-standing, with no substrate or field. Spin is collinear, with no spin–orbit coupling. Energies are static, with no zero-point or thermal terms, except where they say so.", "search": "The learned potential PET-MAD-S 1.6 proposed the structures: it dropped the atom on up to ten spots of each face (or of one, where they're alike) and put it at 16 random places in the sheet, all within 2.3 Å of the defect's middle, and relaxed 7 ways through, of which 1 had its minima relaxed in DFT. The minima and tops given here were then relaxed in r²SCAN+rVV10, with every atom free and the cell fixed, by our own optimiser. A hop's images were roughly relaxed across it, each with a spring to its proposed place, and its saddle was then converged with no spring. A saddle's order was tested only in the guest's own vibrations. The atom was also dropped into the widest channel in r²SCAN+rVV10 itself, and straight over the potential's best landing if that lay within the sheet and no other drop had reached it. The path is the lowest over all those hops, which may be joined through copies by symmetry. Hops that looked far lower than the highest weren't climbed. No path was tried on which the atom stays behind in place of one of the sheet's, or carries one away, so a lower route may exist.", "lab_check": "This kind missed its only measured barrier: r²SCAN+rVV10 gives 4.2 eV for H through flat graphene, four times the 1.0 eV that one lab infers for it (Sun et al., arXiv:1912.09220), perhaps of another process. H's binding to graphene is within 3% of a value inferred from its lifetime on graphite, and Si's bond in graphene's vacancy within 4% of its imaged length. Six of seven observed sites or moments are right. The exception is H on h-BN, which is seen on B in a thin film, and here rests unbonded. Nothing is checked for the chalcogenides, or for a barrier at a defect.", "known_errors": "The search can miss a lower path or minimum. Two random cases that were searched again, harder and from another seed, gave the same within 1 meV, which is too few to say how often. The cell's size is still untested for atoms. The other functionals are at the main one's lattice constant, so part of their spread is strain. In graphene and h-BN, RPBE gains about 0.8 eV for each Å by which the sheet's bonds lengthen in all, which can be most of a low barrier, and rev-vdW-DF2 a third of that. ", "definitions": "A minimum counts if the guest has pulled none of the sheet's atoms from its place and lies within 3.1 Å of the defect's axis, or else only where no other was found. A landing is the lowest such one that an atom dropped from that side relaxed into, which can lie within the sheet, or any lower one on the paths at over 0.5 Å from the middle on that side, if the way from there has the same top. A barrier is the path's top over that landing, so it leaves out the energy to get away again afterwards. The binding energy is the free atom's and the empty sheet's, less that of the deepest minimum that counts, which needn't lie on the path. A height is over the sheet's middle plane, as that lies about the atom. ", "empty_sheet": {"cell": "N3C68", "lattice_constant_A": 2.456, "faces_are_alike": true, "widest_straight_channel_radius_to_the_nuclei_A": 1.49, "buckling_A": 0.38, "cell_moment_muB": {"r²SCAN+rVV10": 1.0, "HSE06+D3(BJ)": 1.0, "rev-vdW-DF2": 0.72, "RPBE+D3(0)": 0.89}, "about": "It was relaxed from the lowest form that an earlier search, in our DFT code, had found from starts near the plain cut. One whose atoms have hopped to other sites could be lower.", "largest_move_as_the_opening_relaxed_A": 0.22}, "free_atom_moment_muB": {"r²SCAN+rVV10": 2.0, "HSE06+D3(BJ)": 2.0, "rev-vdW-DF2": 2.0, "RPBE+D3(0)": 2.0}, "energies": {"barrier_from_above_eV": {"r²SCAN+rVV10": 2.49, "HSE06+D3(BJ)": 2.49, "rev-vdW-DF2": 2.43, "RPBE+D3(0)": 2.44}, "binding_energy_eV": {"r²SCAN+rVV10": 2.89, "HSE06+D3(BJ)": 2.68, "rev-vdW-DF2": 3.3, "RPBE+D3(0)": 2.96}, "top_over_the_free_atom_eV": {"r²SCAN+rVV10": -0.4, "HSE06+D3(BJ)": -0.19, "rev-vdW-DF2": -0.86, "RPBE+D3(0)": -0.52}, "deepest_minimum_over_half_a_molecule_of_O₂_eV": {"r²SCAN+rVV10": -0.08, "HSE06+D3(BJ)": 0.0, "rev-vdW-DF2": -0.23, "RPBE+D3(0)": -0.07}, "top_over_half_a_molecule_of_O₂_eV": {"r²SCAN+rVV10": 2.41, "HSE06+D3(BJ)": 2.49, "rev-vdW-DF2": 2.2, "RPBE+D3(0)": 2.36}, "deepest_minimum_over_an_adatom_on_the_perfect_sheet_eV": {"r²SCAN+rVV10": -1.09, "HSE06+D3(BJ)": -1.08, "rev-vdW-DF2": -1.12, "RPBE+D3(0)": -1.14}, "top_over_an_adatom_on_the_perfect_sheet_eV": {"r²SCAN+rVV10": 1.4, "HSE06+D3(BJ)": 1.41, "rev-vdW-DF2": 1.32, "RPBE+D3(0)": 1.3}}, "agreement": {"barrier_from_above": "The 4 functionals span 0.060 eV (2% of r²SCAN+rVV10's value), and agree on the sign.", "binding_energy": "The 4 functionals span 0.62 eV (21% of r²SCAN+rVV10's value), and agree on the sign.", "top_over_the_free_atom": "The 4 functionals span 0.67 eV (167% of r²SCAN+rVV10's value), and agree on the sign."}, "the_guest's_vibrations_per_cm": {"about": "Harmonic, and negative where imaginary. The sheet is held still, so the top's lowest, which is taken as the one along the path, can be real. Those under about 100, or 200 for H, are within the noise.", "at_the_landing_from_above": [240, 378, 955], "at_the_top": [-134, 650, 1226]}, "what_zero_point_energy_would_add_to_the_barrier_eV": 0.02, "rates": {"about": "Passages a second of an atom at the upper landing, by harmonic transition-state theory with no tunnelling: the prefactor times exp(−barrier/kT). The prefactor has only the guest's own vibrations and zero-point energy, with the sheet held still and soft or imaginary modes taken as at least 50 cm⁻¹, so it's rough, by a factor of ten or more. It leaves out getting away on the far side, and the atom's leaving, pairing or etching the sheet by easier ways.", "at_25_C": {"log10_of_the_prefactor_per_s": 12.3, "log10_of_the_rate_per_s": {"r²SCAN+rVV10": -29.8, "HSE06+D3(BJ)": -29.8, "rev-vdW-DF2": -28.8, "RPBE+D3(0)": -29.0}, "spread_in_decades": 1.0}, "at_400_C": {"log10_of_the_prefactor_per_s": 12.5, "log10_of_the_rate_per_s": {"r²SCAN+rVV10": -6.2, "HSE06+D3(BJ)": -6.2, "rev-vdW-DF2": -5.7, "RPBE+D3(0)": -5.8}, "spread_in_decades": 0.4}}, "landing_from_above": {"height_A": 1.42, "nearest_neighbours_A": {"N": [1.26]}, "moment_in_the_guest's_paw_sphere_muB": 0.29, "guest_bader_charge_e": -0.44, "largest_move_of_a_sheet_atom_A": 0.89, "cell_moment_muB": {"r²SCAN+rVV10": 1.0, "HSE06+D3(BJ)": 1.0, "rev-vdW-DF2": 0.99, "RPBE+D3(0)": 1.0}}, "top_of_the_path": {"height_A": 0.08, "nearest_neighbours_A": {"C": [1.3, 1.31]}, "moment_in_the_guest's_paw_sphere_muB": 0.04, "guest_bader_charge_e": -1.22, "largest_move_of_a_sheet_atom_A": 1.12, "sheet_bonds_opened": ["C–C from 1.45 to 2.42 Å"], "cell_moment_muB": {"r²SCAN+rVV10": 1.0, "HSE06+D3(BJ)": 1.0, "rev-vdW-DF2": 0.89, "RPBE+D3(0)": 0.97}, "energy_of_deforming_the_sheet_alone_eV": 5.8}, "path": {"about": "From above to below, in r²SCAN+rVV10 on the quicker settings and the coarser mesh. Energies count from the landing from above, and the images' include the smearing's entropy. Images are only roughly relaxed, on springs, and can lie a few per cent over a saddle. Of two humps in a hop that mirror each other only one was climbed.", "steps": [{"minimum_eV": 0.0, "height_A": 1.42, "nearest_neighbours_A": {"N": [1.26]}}, {"hop": "it gave no reliable top, but its images lie well under the highest hop's", "highest_image_eV": 1.64}, {"minimum_eV": 0.61, "height_A": 1.4, "nearest_neighbours_A": {"C": [1.43, 1.44]}}, {"hop": "climbed", "top_eV": 2.45, "images_height_A": [1.4, 1.16, 0.98, 0.73, 0.08, -0.46, -0.89, -1.09, -1.2], "images_eV": [0.61, 0.25, 0.96, 1.82, 2.45, 2.09, 1.17, 0.4, 0.08], "images_cell_moment_muB": [1.0, 1.0, 1.0, 1.0, 1.0, 1.0, 1.0, 1.0, 1.0], "its_dips_relaxed": [{"minimum_eV": 0.08, "height_A": 1.2, "nearest_neighbours_A": {"C": [1.37, 1.38]}}]}, {"minimum_eV": 0.08, "height_A": -1.2, "nearest_neighbours_A": {"C": [1.37, 1.38]}}, {"hop": "it gave no reliable top, but its images lie well under the highest hop's", "highest_image_eV": 1.94}, {"minimum_eV": 0.0, "height_A": -1.42, "nearest_neighbours_A": {"N": [1.26]}}], "crosses_this_far_from_the_axis_A": 2.0}, "structures": {"about": "Cartesian positions in Å, from r²SCAN+rVV10, of the guest and then of 24 of the sheet's atoms about its way.", "cell": [[14.737, 0.0, 0.0], [-7.368, 12.762, 0.0], [0.0, 0.0, 14.0]], "empty": ["N 1.29 -0.75 -0.04", "C -1.17 2.14 -0.06", "N -0.01 1.50 -0.18", "C -2.45 4.26 0.02", "C -1.22 3.56 -0.01", "C 1.27 -2.08 0.02", "C 2.44 -0.06 -0.06", "C 1.16 2.13 -0.11", "C 2.41 1.39 -0.10", "C 0.00 4.27 -0.02", "C 1.22 3.56 -0.04", "C 3.64 2.10 -0.06", "C -4.91 0.00 -0.01", "C -3.69 -0.72 0.02", "C -4.90 1.41 0.00", "C -3.69 -2.13 0.02", "C -2.47 -2.83 0.03", "C -2.44 -0.05 0.08", "N -1.30 -0.74 0.20", "C -3.65 2.11 0.01", "C -2.41 1.39 0.01", "C -3.67 3.54 0.01", "C -1.26 -2.08 0.10", "C 0.00 -2.78 0.07"], "landing_from_above": ["O 0.00 0.70 1.60", "N 1.31 -0.73 -0.11", "C -1.22 2.14 0.26", "N 0.00 1.59 0.70", "C -2.46 4.25 0.01", "C -1.23 3.55 0.09", "C 1.27 -2.07 -0.13", "C 2.45 -0.06 0.04", "C 1.23 2.14 0.26", "C 2.42 1.39 0.15", "C 0.00 4.26 0.08", "C 1.23 3.55 0.09", "C 3.66 2.11 0.07", "C -4.92 -0.01 0.05", "C -3.70 -0.73 0.04", "C -4.90 1.41 0.04", "C -3.70 -2.14 -0.03", "C -2.47 -2.83 -0.08", "C -2.45 -0.07 0.04", "N -1.31 -0.73 -0.10", "C -3.66 2.11 0.07", "C -2.42 1.39 0.16", "C -3.68 3.53 0.03", "C -1.27 -2.07 -0.12", "C 0.00 -2.77 -0.16"], "top_of_the_path": ["O -1.42 1.37 -0.03", "N 1.26 -0.70 -0.23", "C -0.84 2.26 -0.77", "N 0.21 1.65 -1.27", "C -2.41 4.21 -0.26", "C -1.13 3.62 -0.61", "C 1.23 -2.03 0.02", "C 2.41 -0.03 -0.39", "C 1.36 2.25 -0.98", "C 2.49 1.43 -0.66", "C 0.08 4.35 -0.66", "C 1.33 3.65 -0.72", "C 3.70 2.13 -0.40", "C -5.00 -0.05 0.59", "C -3.83 -0.82 0.75", "C -4.96 1.38 0.45", "C -3.77 -2.21 0.61", "C -2.51 -2.87 0.52", "C -2.59 -0.19 0.82", "N -1.38 -0.80 0.83", "C -3.71 2.05 0.32", "C -2.62 1.18 0.47", "C -3.64 3.48 0.02", "C -1.30 -2.10 0.58", "C -0.02 -2.75 0.30"]}, "run_times": ["r²SCAN+rVV10 relaxations of the perfect sheet's unit in VASP, at eight lattice constants (2 atoms): 292 s on 8 vCPUs (AMD EPYC).", "r²SCAN+rVV10 relaxation in VASP, with any trials of other spin states, 9 runs (71 to 72 atoms): 1,064 to 4,959 s each on 16 vCPUs (AMD EPYC, Intel Xeon).", "a search for resting places and paths, by the learned potential PET-MAD-S 1.6 (72 atoms): 796 s on 8 vCPUs (AMD EPYC).", "r²SCAN+rVV10 relaxation of one image across its path, in VASP, 18 runs (72 atoms): 1,177 to 7,525 s each on 16 vCPUs (AMD EPYC, Intel Xeon).", "r²SCAN+rVV10 search for a saddle in VASP, which didn't settle, 2 runs (72 atoms): 11,172 to 25,332 s each on 16 vCPUs (AMD EPYC).", "r²SCAN+rVV10 search for a saddle in VASP, with the guest's vibrations and any trials of other spin states there (72 atoms): 2,639 s on 16 vCPUs (AMD EPYC).", "single points in VASP, with any trials of other spin states, by r²SCAN+rVV10, rev-vdW-DF2, RPBE+D3(0), 3 runs (71 to 72 atoms): 5,919 to 8,310 s each on 16 vCPUs (AMD EPYC).", "single points in VASP, with any trials of other spin states, by r²SCAN+rVV10, HSE06+D3(BJ), 3 runs (71 to 72 atoms): 2,711 to 8,624 s each on 32 vCPUs (AMD EPYC, Intel Xeon).", "single points in VASP, with any trials of other spin states, by r²SCAN+rVV10 (71 atoms): 4,817 s on 16 vCPUs (AMD EPYC).", "the guest's vibrations by finite differences, in r²SCAN+rVV10, in VASP (72 atoms): 1,858 s on 16 vCPUs (AMD EPYC).", "single points in VASP, with any trials of other spin states, by r²SCAN+rVV10, rev-vdW-DF2, RPBE+D3(0), 2 runs (1 to 2 atoms): 398 to 596 s each on 8 vCPUs (AMD EPYC).", "single points in VASP, with any trials of other spin states, by r²SCAN+rVV10, HSE06+D3(BJ), 2 runs (1 to 2 atoms): 380 to 462 s each on 8 vCPUs (AMD EPYC).", "single points in VASP, with any trials of other spin states, by r²SCAN+rVV10 (1 atoms): 135 s on 8 vCPUs (AMD EPYC).", "r²SCAN+rVV10 relaxation in VASP, with any trials of other spin states (2 atoms): 500 s on 8 vCPUs (AMD EPYC)."]}